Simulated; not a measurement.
{"series": "Scattering at the faces of Ir (fcc), with one adsorbed Cl in the cell", "what_changes": "the face", "about": "These values are gathered from the members' own records, and the series may have further members that aren't given here. A pair of members is compared in the methods that have both. The methods disagree on it if two put it in opposite orders, each by more than any stated margin, and it's otherwise too close to tell if one is within that margin. Signs are counted likewise. A percentage is null where the mean size is within the margin. Agreement between methods doesn't show that they're right.", "quantities": [{"quantity": "the defect's cross-section, in Å²", "methods_and_checks": ["Plane-wave PAW DFT in the DFT code gave the probabilities with which the face reflects each Bloch state at the Fermi level of a half-infinite crystal into each other one. Boltzmann's equation then gave what that costs a current along the face, with the crystal's own band velocities and one mean free path for all states. Nothing is fitted. Structures were relaxed in r²SCAN (with rVV10 under a sheet), in cells about 1 nm wide, but for steps and ordered layers. A learned potential first relaxed any defects and roughness, and annealed or melted any cover that was laid at random, which may have ordered. All methods share those structures. Faces and their endings were chosen by their geometry, and not by their energies. drift_lost is 0 for a face that keeps every electron's velocity along it, and 1 for a diffuse one, and it passes 1 where electrons are turned back. One minus it is the specularity that gives a thick film the same resistivity under Fuchs' boundary condition on this crystal's own Fermi surface. That isn't the one that the free-electron formula would fit, nor the share that keeps its wavevector. The added resistivity times the thickness is for one such face on a film that is much thicker than the mean free path, and doesn't depend on that path. Both are means over the current's directions in the face, unless one is named. A point defect's cross-section is the rise in drift_lost over the flat bare face's, times the area for each defect. The atoms are frozen. Left out are roughness on scales beyond the cell, any conduction by surface states or by a covering layer itself, collisions while an electron lingers at the face, and a thin film's own quantised bands. This method missed its lab check. The main method differed from 14 measured rises in resistivity of thin single-crystal films, of 6 elemental metals, by a factor of 1.8 on average (all too low), with a guessed roughness or cover and the other face diffuse. In the one magnet it was over fourfold too low. It differed from 12 measured effects of covering or roughening a face by a factor of 2.0 on average, and on differences between one metal's covers did hardly better than predicting none. Nearly all of those measurements are from one laboratory. No compound has a firm check. Earlier calculations of scattering at faces missed too. For adsorbates in eight small cells, a cutoff of 570 eV, a thicker slab and a denser self-consistent mesh each moved drift_lost by at most 1.5%, four times the summed k-points by at most 3% (but one bare face's by 7%), and a deeper and finer relaxation by at most 6%. Cells 1.5 times as wide moved it by at most 3% for four rough faces and by +13% for an oxidised one, and raised four lone adsorbates' cross-sections by 0 to 23%. A smearing of 0.2 eV can itself change a face's reflections. Quantum wave packets, in tight-binding models fitted to DFT, were run on wide unrelaxed films 4 to 10 nm thick, with a lifetime of 15 fs. Their rise over the bulk's resistivity was the following multiple of this model's for the same finite film: 1.07 to 1.4 for rough Cu(111) and Cu(100), 1.4 to 1.6 for rough Rh(111), 1.6 to 2.4 for rough Mo(100), 0.8 to 0.9 for flat Cu(111), 1.2 to 1.3 for flat Rh(111), and 1.6 to 1.9 for flat Mo(100). On flat Cu(100) they gave a rise of 2 to 4%, where this model gives under 0.5%."], "members": [{"member": "Ir(111)", "note": "It has one in each 102 Å².", "r²SCAN": 17.4, "PBEsol": 15.4, "LAK": 19.4, "PBEsol+SOC": 14.7}, {"member": "Ir(100)", "note": "It has one in each 118 Å².", "r²SCAN": 17.2, "PBEsol": 17.7, "LAK": 17.2, "PBEsol+SOC": 18.9}, {"member": "Ir(110)", "note": "It has one in each 125 Å².", "r²SCAN": 9.8, "PBEsol": 9.0, "LAK": 10.9, "PBEsol+SOC": 11.9}], "agreement": {"margin": 1.5, "all methods": {"on_each_member's_sign": {"agree": 3, "disagree": 0}, "on_each_pair's_order": {"agree": 2, "disagree": 1}}, "PBEsol against r²SCAN": {"on_each_member's_sign": {"agree": 3, "disagree": 0}, "on_each_pair's_order": {"agree": 2, "disagree": 0, "too_close_to_tell": 1}, "mean_difference": -0.767, "mean_absolute_difference_as_percent_of_the_mean_size": 7.4, "mean_absolute_difference_in_changes_between_members_as_percent_of_their_mean_size": 32.9}, "LAK against r²SCAN": {"on_each_member's_sign": {"agree": 3, "disagree": 0}, "on_each_pair's_order": {"agree": 2, "disagree": 0, "too_close_to_tell": 1}, "mean_difference": 1.03, "mean_absolute_difference_as_percent_of_the_mean_size": 7.0, "mean_absolute_difference_in_changes_between_members_as_percent_of_their_mean_size": 26.3}, "PBEsol+SOC against r²SCAN": {"on_each_member's_sign": {"agree": 3, "disagree": 0}, "on_each_pair's_order": {"agree": 2, "disagree": 0, "too_close_to_tell": 1}, "mean_difference": 0.367, "mean_absolute_difference_as_percent_of_the_mean_size": 14.6, "mean_absolute_difference_in_changes_between_members_as_percent_of_their_mean_size": 63.2}}}, {"quantity": "the rise in resistivity times thickness for one defect on each nm², in µΩ cm nm", "methods_and_checks": ["Plane-wave PAW DFT in the DFT code gave the probabilities with which the face reflects each Bloch state at the Fermi level of a half-infinite crystal into each other one. Boltzmann's equation then gave what that costs a current along the face, with the crystal's own band velocities and one mean free path for all states. Nothing is fitted. Structures were relaxed in r²SCAN (with rVV10 under a sheet), in cells about 1 nm wide, but for steps and ordered layers. A learned potential first relaxed any defects and roughness, and annealed or melted any cover that was laid at random, which may have ordered. All methods share those structures. Faces and their endings were chosen by their geometry, and not by their energies. drift_lost is 0 for a face that keeps every electron's velocity along it, and 1 for a diffuse one, and it passes 1 where electrons are turned back. One minus it is the specularity that gives a thick film the same resistivity under Fuchs' boundary condition on this crystal's own Fermi surface. That isn't the one that the free-electron formula would fit, nor the share that keeps its wavevector. The added resistivity times the thickness is for one such face on a film that is much thicker than the mean free path, and doesn't depend on that path. Both are means over the current's directions in the face, unless one is named. A point defect's cross-section is the rise in drift_lost over the flat bare face's, times the area for each defect. The atoms are frozen. Left out are roughness on scales beyond the cell, any conduction by surface states or by a covering layer itself, collisions while an electron lingers at the face, and a thin film's own quantised bands. This method missed its lab check. The main method differed from 14 measured rises in resistivity of thin single-crystal films, of 6 elemental metals, by a factor of 1.8 on average (all too low), with a guessed roughness or cover and the other face diffuse. In the one magnet it was over fourfold too low. It differed from 12 measured effects of covering or roughening a face by a factor of 2.0 on average, and on differences between one metal's covers did hardly better than predicting none. Nearly all of those measurements are from one laboratory. No compound has a firm check. Earlier calculations of scattering at faces missed too. For adsorbates in eight small cells, a cutoff of 570 eV, a thicker slab and a denser self-consistent mesh each moved drift_lost by at most 1.5%, four times the summed k-points by at most 3% (but one bare face's by 7%), and a deeper and finer relaxation by at most 6%. Cells 1.5 times as wide moved it by at most 3% for four rough faces and by +13% for an oxidised one, and raised four lone adsorbates' cross-sections by 0 to 23%. A smearing of 0.2 eV can itself change a face's reflections. Quantum wave packets, in tight-binding models fitted to DFT, were run on wide unrelaxed films 4 to 10 nm thick, with a lifetime of 15 fs. Their rise over the bulk's resistivity was the following multiple of this model's for the same finite film: 1.07 to 1.4 for rough Cu(111) and Cu(100), 1.4 to 1.6 for rough Rh(111), 1.6 to 2.4 for rough Mo(100), 0.8 to 0.9 for flat Cu(111), 1.2 to 1.3 for flat Rh(111), and 1.6 to 1.9 for flat Mo(100). On flat Cu(100) they gave a rise of 2 to 4%, where this model gives under 0.5%."], "members": [{"member": "Ir(111)", "note": "It has one in each 102 Å².", "r²SCAN": 1.02, "PBEsol": 0.91, "LAK": 1.15, "PBEsol+SOC": 0.92}, {"member": "Ir(100)", "note": "It has one in each 118 Å².", "r²SCAN": 1.28, "PBEsol": 1.3, "LAK": 1.29, "PBEsol+SOC": 1.45}, {"member": "Ir(110)", "note": "It has one in each 125 Å².", "r²SCAN": 0.68, "PBEsol": 0.62, "LAK": 0.77, "PBEsol+SOC": 0.87}], "agreement": {"margin": 0.2, "all methods": {"on_each_member's_sign": {"agree": 3, "disagree": 0}, "on_each_pair's_order": {"agree": 1, "disagree": 0, "too_close_to_tell": 2}}, "PBEsol against r²SCAN": {"on_each_member's_sign": {"agree": 3, "disagree": 0}, "on_each_pair's_order": {"agree": 3, "disagree": 0}, "mean_difference": -0.05, "mean_absolute_difference_as_percent_of_the_mean_size": 6.4, "mean_absolute_difference_in_changes_between_members_as_percent_of_their_mean_size": 21.7}, "LAK against r²SCAN": {"on_each_member's_sign": {"agree": 3, "disagree": 0}, "on_each_pair's_order": {"agree": 2, "disagree": 0, "too_close_to_tell": 1}, "mean_difference": 0.0767, "mean_absolute_difference_as_percent_of_the_mean_size": 7.7, "mean_absolute_difference_in_changes_between_members_as_percent_of_their_mean_size": 20.0}, "PBEsol+SOC against r²SCAN": {"on_each_member's_sign": {"agree": 3, "disagree": 0}, "on_each_pair's_order": {"agree": 2, "disagree": 0, "too_close_to_tell": 1}, "mean_difference": 0.0867, "mean_absolute_difference_as_percent_of_the_mean_size": 15.4, "mean_absolute_difference_in_changes_between_members_as_percent_of_their_mean_size": 48.3}}}]}